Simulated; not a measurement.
{"formula": "Ba3ScTe5", "space_group": "P6_3/mcm", "property": "surface energy and work function", "of": {"face": "(1 0 -1 1)", "terminations": ["Ba, with Te at 0.16 Å beneath it as cut", "ScTe2, with Ba at 0.75 Å beneath it as cut"]}, "method": {"name": "r²SCAN+rVV10 on a slab", "program": "dft", "known_error": "In our r²SCAN tests, work functions were 0.2 eV too low on average and up to 0.7 (37 faces of 16 crystals), and five elements' mean surface energies within 21% of measurement; compounds' are untested."}, "notes": ["The surface stress is rough: in our test on one face of a metal, it went from 0.8 to 1.9 N/m with the mesh and the thickness.", "The cut breaks 15.0 Ba–Te (3.43 to 3.81 Å), 2.6 Sc–Te (2.96 Å), 1.8 Te–Te (3.46 Å) and 0.9 Sc–Sc (3.46 Å) bonds per nm², for the two new faces together.", "The slab's two sides differ, so its energy and stress are their means, and any pair of numbers is in the order of the terminations.", "The slab is bare and stoichiometric. A learned potential (PET-OMat) chose its cut and starting positions, from which r²SCAN+rVV10 relaxed it, with its middle held. A reconstruction may have been missed, and no other thickness was tried.", "The values leave out spin–orbit coupling."], "caution": "Some of these results are doubtful; see the notes after them.", "structure": {"cell": {"a": 10.137, "c": 6.92}, "sites": [["Ba", "6g", 0.388, 0, 0.25], ["Sc", "2b", 0, 0, 0], ["Te", "4d", "1/3", "2/3", 0], ["Te", "6g", 0.7637, 0, 0.25]], "relaxed_in": "r²SCAN+rVV10", "starting_structure": "a calculated one from the Open Quantum Materials Database", "slab": {"atoms": 36, "thickness_A": 10.9, "surface_cell": {"a": 10.14, "b": 12.27, "gamma": 65.6}}}, "values": {"mean_surface_energy_J_per_m2": 0.6, "work_function_eV": null, "mean_tensile_surface_stress_averaged_over_directions_N_per_m": 0.4, "outer_atoms_move_out_from_slab_middle_A": [{"Ba": -0.26}, {"Te": 0.1, "Sc": -0.31}]}, "ground_state": {"method": "r²SCAN+rVV10", "program": "dft", "energy_above_hull_meV_per_atom": 0, "magnetic_order": "none"}, "notes_on_the_results": {"notes": ["The crystal has next to no gap, but the slab has one of 1.00 eV, and its Fermi level is taken at the middle of that. So its levels are unreliable, and aren't given as values.", "Another cut of this face gives 0.6 J/m²."]}, "run_times": {"this_property": ["The learned potential PET-OMat, first guess at the structure, which DFT may not use (18 atoms): 15 s on 4 vCPUs (AMD EPYC).", "The learned potential PET-OMat, screening and relaxations of candidate slabs, 3 runs (at most 112 atoms): from 45 s (1 face) to 3.5 min (12 faces) on 16 vCPUs (Intel Xeon), summing to 5.3 min.", "r²SCAN+rVV10 relaxation in a fixed cell, 5 runs (cell with vacuum): from 39 s (36 atoms, 16 k-points, 5 steps) to 4.0 min (72 atoms, 8 k-points, 6 steps) on 16 vCPUs (AMD EPYC), summing to 9.4 min.", "r²SCAN+rVV10 single point, 10 runs: from 19 s (18 atoms, 360 k-points) to 3.1 min (72 atoms, 18 k-points, cell with vacuum) on 16 vCPUs (AMD EPYC), summing to 13 min.", "r²SCAN+rVV10 single point with band energies, 4 runs (cell with vacuum): from 52 s (36 atoms, 36 k-points, bands at 6 k-points) to 5.2 min (72 atoms, 18 k-points, bands at 9 k-points) on 16 vCPUs (AMD EPYC), summing to 12 min.", "Together these used 11 vCPU-hours.", "These runs were for 5 cuts of its faces together."]}}